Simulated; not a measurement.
{"formula": "Li3UTe4", "space_group": "P2/c", "property": "magnetic ordering temperature, exchange couplings and magnons", "method": {"name": "r²SCAN linear response, with a classical Monte Carlo", "program": "The DFT code and UppASD 6.0.2", "known_error": "Our tests had too few crystals with such spins to give its error."}, "notes": ["These values belong to the calculated collinear order, which may well not be the real one, and another order would have others.", "The spins are turned slightly, with all the electrons free to relax, and the energy is mapped on E = −Σ J e·e over pairs of unit vectors, so a positive J favours parallel spins.", "The response is on a k-mesh of 36 points, with 332 empty bands and a smearing of 0.05 eV.", "The Curie–Weiss temperature is much rougher than an ordering temperature, and can have the wrong sign where couplings compete.", "With the same couplings, quantum spins S would have mean-field and Curie–Weiss temperatures (S + 1)/S times as large as these classical ones.", "The remaining notes are on the crystal's structure and ground state.", "A partly filled 5f shell has several states in r²SCAN, and a calculation can end in one that is up to 0.1 eV per atom above the lowest, with another gap and another ranking of the magnetic orders.", "The ground state's moments on uranium are the spins alone, without the orbital moments that spin–orbit coupling brings. The real moments on uranium, and their order, may be quite different, or they may vanish.", "With moments on an open 5f shell, the gap in r²SCAN+rVV10 was typically one to two thirds of HSE06's in our tests, both without spin–orbit coupling, which may narrow them.", "r²SCAN+rVV10 can choose the wrong magnetic order, or give one to a crystal that really has none."], "caution": "Some of these results are doubtful; see the notes after them.", "structure": {"cell": {"a": 7.314, "b": 8.528, "c": 7.408, "beta": 110.04}, "sites": [["Li", "2e", 0, 0.1175, 0.25], ["Li", "2e", 0, 0.6364, 0.25], ["Li", "2f", 0.5, 0.8843, 0.25], ["U", "2f", 0.5, 0.3579, 0.25], ["Te", "4g", 0.243, 0.124, 0.0045], ["Te", "4g", 0.2548, 0.3822, 0.501]], "relaxed_in": "r²SCAN+rVV10", "starting_structure": "a calculated one from the Alexandria database"}, "values": {"neel_temperature_K": null}, "ground_state": {"method": "r²SCAN+rVV10", "program": "dft", "energy_above_hull_meV_per_atom": 70, "magnetic_order": "antiferromagnetic", "kind_of_order_is_decided_in_this_method": false}, "notes_on_the_results": {"notes": ["Because of the f moments of U, none of the figures below is given as a value.", "In this calculation it is an insulator. Its spins are U 1.16 μB, with what they induce around them. Spin–orbit coupling is left out, and the functional describes the f moments of U badly, so what follows may be far from the truth.", "The chief couplings in meV, each with the first atom's number of such neighbours and how their spins lie: U–U −14.5 (2 at 4.43 Å, opposed), −0.6 (2 at 7.31 Å, opposed), −0.8 (2 at 7.41 Å, parallel), −2.5 (2 at 8.44 Å, opposed), −1.1 (2 at 8.53 Å, opposed), −2.2 (2 at 9.27 Å, opposed).", "All of one atom's couplings add up to: U +35.8 meV. In such a sum each counts as positive where it favours this order. The model fades them out between 7 and 14 Å, and each sum is of the faded ones, though the chief couplings are given whole. In the model, parallel spins lie 40 meV per spin above this order, with the structure held.", "In the model this order is stable against every small turn, so no spiral, canting or other order lies lower.", "In a classical Monte Carlo (UppASD) it orders at 77 K, against 139 K in mean field. The Curie–Weiss temperature is −173 K for these classical spins.", "Magnons, by UppASD's linear spin-wave theory without anisotropy: their band is 61 meV wide, and long waves travel at 38 km/s in the fastest direction and 22 in the slowest.", "The remaining notes are on the crystal's structure and ground state.", "The ground state's band edges weren't searched for again with spin–orbit coupling, so its gap with that may be too wide.", "Its orders lie further apart than couplings of spins could put them, mostly by their fillings of the 5f orbitals, so the order is in doubt."]}, "run_times": {"this_property": ["r²SCAN single point (32 atoms, 24 k-points, spin-polarised, light settings): 16 s on 16 vCPUs (Intel Xeon).", "r²SCAN single point with exchange couplings (32 atoms, 36 k-points, spin-polarised): 24 min on 32 vCPUs (Intel Xeon).", "UppASD, classical Heisenberg Monte Carlo temperature scan with the model's ground state and spin waves (4 spins and 96 couplings per cell, supercells of some thousands of spins): 18 s on 16 vCPUs (AMD EPYC).", "Together these used 13 vCPU-hours."]}}